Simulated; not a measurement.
{"formula": "CdCr2S4", "space_group": "Fd-3m", "property": "relaxed structure and ground state", "method": {"name": "r²SCAN", "program": "dft", "in_general": "The crystal is relaxed with density functional theory in a plane-wave PAW code, using r²SCAN, a meta-GGA functional, with spin. DFT starts from a learned potential's guess (PET-MAD or PET-OMat) where that lies near the starting structure, and from the starting structure too where the guess goes far. A few collinear magnetic orders are tried wherever a moment survives, and the relaxation keeps the starting symmetry unless such an order lowers it. All this is at 0 K, for perfectly ordered crystals, without zero-point energy, spin–orbit coupling, a Hubbard U or long-range dispersion forces."}, "structure": {"origin_choice": 2, "cell": {"a": 10.284}, "sites": [["Cd", "8a", 0.125, 0.125, 0.125], ["Cr", "16d", 0.5, 0.5, 0.5], ["S", "32e", 0.2652, 0.2652, 0.2652]], "relaxed_in": "r²SCAN", "starting_structure": "a measured one from the Crystallography Open Database", "before_relaxation": {"space_group": "Fd-3m", "origin_choice": 2, "cell": {"a": 10.217}, "sites": [["Cd", "8a", 0.125, 0.125, 0.125], ["Cr", "16d", 0.5, 0.5, 0.5], ["S", "32e", 0.2643, 0.2643, 0.2643]]}}, "values": {"volume_Å3_per_atom": 19.42, "density_g_per_cm3": 4.21, "formation_energy_eV_per_atom": -1.015, "cohesive_energy_eV_per_atom": 3.85, "band_gap_eV": 1.31, "least_direct_gap_eV": 1.43, "magnetic_order": "ferromagnetic", "net_spin_moment_μB_per_formula_unit": 6.0, "largest_atomic_spin_moment_μB": 2.81}, "measured": ["Measured at an unlisted temperature: a = 10.217 Å (Physik (Berlin) 180, 244, 1992; COD 1541138). The relaxed volume is 2.0% larger. In the measured cell, the relaxed fractional coordinates put every atom within 0.02 Å of its measured place."], "notes_on_the_results": {"notes": ["Relaxed CdCr₂S₄: space group Fd-3m, 14 atoms in the primitive cell, 19.42 Å³ per atom, 4.21 g/cm³", "Neighbours: Cd has 4 S at 2.50 Å [CdS₄ tetrahedron]. Cr has 6 S at 2.43 Å [CrS₆ octahedron, angles 82 to 98°]. S has 3 Cr at 2.43 Å and 1 Cd at 2.50 Å. The shortest Cr–Cr distance is 3.64 Å.", "Formation energy: −1.015 eV per atom, from hcp Cd (space group P6_3/mmc), antiferromagnetic bcc Cr (space group Im-3m) and orthorhombic S₈ (space group Fddd).", "Magnetism: ferromagnetic, with a net moment of 6.00 μB per formula unit (μ₀M = 0.514 T). The moments within atomic spheres, whose radii are about 0.4 of each atom's shortest bond and so grow with it, are Cr 2.81, S −0.07 μB.", "This is the lowest state found from six collinear starts. On the structure relaxed from parallel spins, rougher runs with fewer k-points give the states these energies in meV per Cr, by the share of Cr–Cr pairs that are opposed: parallel, 0; 1/4 at 3.64 Å and half at 6.30 Å, +13.2; 1/3 at 3.64 Å and 2/3 at 6.30 Å, +17.1; 2/3 at 3.64 Å and 1/3 at 6.30 Å, +42. With each relaxed and with the full k-points, the best other state lies 12.9 meV per Cr higher. The gap depends on that small lead: on the k-points of the final runs in r²SCAN, the opposed order at +12.9 meV per Cr has a gap about 0.5 eV wider than this one's. The list leaves out further states, from +49 up.", "Band gap (r²SCAN): 1.31 eV, from the top of the valence bands at a point near k = (0.33, 0.33, 0) in the majority spin to the bottom of the conduction bands at Γ in the other. At their nearest, the two edges' k-points lie 0.29 Å⁻¹ apart. The least direct gap within one spin is 1.43 eV, at Γ. Here k is in the reciprocal axes of the conventional cell."]}, "run_times": {"this_calculation": ["r²SCAN single point, 10 runs: from 3 s (14 atoms, 3×3×3 k-mesh, light settings) to 53 s (14 atoms, 6×6×6 k-mesh, spin-polarised) on 4 vCPUs, summing to 3.6 min.", "r²SCAN single point (28 atoms, 108 k-points, spin-polarised): 20 s on 16 vCPUs (AMD EPYC).", "r²SCAN relaxation, 2 runs (spin-polarised): 21 s (14 atoms, 4×4×4 k-mesh, 5 steps) and 78 s (28 atoms, 25 k-points, 4 steps) on 16 vCPUs (Intel Xeon).", "r²SCAN single point with band energies (14 atoms, 6×6×6 k-mesh, bands at 21 k-points, spin-polarised): 21 s on 16 vCPUs (AMD EPYC).", "r²SCAN single point with band energies (14 atoms, 6×6×6 k-mesh, bands at 9 k-points, spin-polarised): 52 s on 4 vCPUs (AMD EPYC).", "Together these used 55 vCPU-minutes."]}}